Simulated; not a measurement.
{"formula": "Ba3Y4O9", "space_group": "R32", "property": "electronic permittivity and Born charges", "method": {"name": "HSE06 perturbation theory, with the ions held, on the structure from r²SCAN", "program": "dft", "known_error": "In our tests of HSE06 on 19 crystals without moments, the electronic permittivity was typically 2% from the measured one, and at worst 35% too low."}, "notes": ["The indices and the reflectance, at normal incidence, hold well below the gap and above the vibrations, and the polarisability is by Clausius and Mossotti's relation. A single permittivity is a mean over directions, and the single index and the reflectance follow from the mean electronic permittivity. The principal indices are listed lowest first, and the birefringence is their spread.", "Tensors have x along a and y in the plane of a and b, and a Born tensor is that of the atom at its site's listed position, with a row for each direction of the field. An element's sites are numbered in the structure's order.", "The structure's stability wasn't tested in HSE06.", "The remaining notes are on the crystal's structure and ground state.", "The gap in r²SCAN is typically 20 to 30% too narrow, by our tests."], "structure": {"cell": {"a": 6.096, "c": 25.438}, "sites": [["Ba", "3a", 0, 0, 0], ["Ba", "6c", 0, 0, 0.4169], ["Y", "6c", 0, 0, 0.1565], ["Y", "6c", 0, 0, 0.2819], ["O", "9d", 0.4357, 0, 0], ["O", "18f", 0.0138, 0.5694, 0.4437]], "relaxed_in": "r²SCAN", "starting_structure": "a calculated one from the Materials Project"}, "values": {"electronic_permittivity": 3.68, "refractive_index": 1.92, "principal_refractive_indices": [1.911, 1.911, 1.929], "birefringence": 0.018, "reflectance_below_the_gap": 0.099, "electronic_polarisability_Å3_per_formula_unit": 30.7, "electronic_permittivity_tensor": [[3.65, 0, 0], [0, 3.65, 0], [0, 0, 3.72]], "born_charges_e": [{"site": "Ba1", "mean": 2.72, "tensor": [[2.93, 0, 0], [0, 2.93, 0], [0, 0, 2.3]]}, {"site": "Ba2", "mean": 2.65, "tensor": [[2.8, 0.01, 0], [-0.01, 2.8, 0], [0, 0, 2.34]]}, {"site": "Y1", "mean": 3.41, "tensor": [[3.21, 0, 0], [0, 3.21, 0], [0, 0, 3.8]]}, {"site": "Y2", "mean": 3.83, "tensor": [[3.64, 0.06, 0], [-0.06, 3.64, 0], [0, 0, 4.2]]}, {"site": "O1", "mean": -2.58, "tensor": [[-2.18, 0, 0], [0, -3.01, -0.39], [0, -0.52, -2.56]]}, {"site": "O2", "mean": -2.46, "tensor": [[-2.69, -0.42, 0.36], [-0.41, -2.13, 0.38], [0.28, 0.41, -2.55]]}]}, "ground_state": {"method": "r²SCAN", "program": "dft", "energy_above_hull_meV_per_atom": 24, "magnetic_order": "none"}, "notes_on_the_results": {"notes": ["The remaining notes are on the crystal's structure and ground state.", "The crystal's relaxation began in space group R3 with 16 atoms in the primitive cell, and ended within 0.03 Å of the higher symmetry of space group R32."]}, "run_times": {"this_property": ["HSE06 single point (16 atoms, 16 k-points): 46 s on 16 vCPUs (AMD EPYC).", "HSE06 DFPT permittivity and Born charges with their ground state (16 atoms, 16 k-points): 8.9 min on 16 vCPUs (Intel Xeon).", "Together these used 2.6 vCPU-hours."]}}